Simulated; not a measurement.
{"material": "amorphous SiO₂/largely crystalline HfO₂ with an oxide layer of 75% Y and 25% Ga", "family": "dipole layers between amorphous silica and largely crystalline hafnia", "design": {"dopant": "Ga", "codopant": "Y", "share": 75}, "added_cations_1e14_per_cm2": {"Ga": 1.81, "Y": 5.44}, "method": "Learned potentials made this structure. NEP89 quenched the two films, and PET-MAD relaxed them, and then, with every mass set to 25 u, melted the middle of the stack at 5000 K, held it at 3200 K for 4.5 ps, cooled it to 1400 K in 9 ps and then to 100 K, and relaxed it. r²SCAN at 500 eV (PAW, Γ point, dipole correction) then relaxed it for up to 12 steps, towards 0.12 eV/Å. Atoms tagged 0 stayed where the potentials put them, and those tagged 2 moved as one body. The undoped stacks' and crystalline oxides' values were calculated beforehand in the DFT code, with the same PAW files. A threshold shift is the vacuum step of a blank, which is the same stack with a layer of HfO₂, less this stack's.", "check_against_measurements": "This method missed its check: for six elements, differences between mean shifts were 0.32 V off, where 0.25 was allowed and predicting no change gives 0.44. That supports a large change's direction, and not its size. The other quantities are unchecked. No measured shift was compared for Ga. Measured with Y alone, in other stacks: −0.14 V for 0.1 nm of its oxide, and −0.22 V for 0.7 nm (Zheng et al., IEEE Transactions on Electron Devices, 2022).", "limits": "There is no silicon channel, gate metal or fixed charge, and the layer was put at the interface by hand. The potentials have no explicit long-range electrostatics. PET-MAD's energies favour large dipoles more than r²SCAN's do, so it probably exaggerates differences between layers. The slab's free faces can set its gap. The melt's height is fixed by an assumed volume for each oxide, which the added thickness mostly repeats.", "note": "This is one small glass. Its step scatters from glass to glass by 0.6 to 1.2 V, depending on the layer, so only the mean of many is a prediction. A state's shares are as the DFT code divides it among the atoms, and another division would give other shares.", "zero_of_the_shifts": "The blank only adds HfO₂ to HfO₂, which should shift nothing, yet its vacuum step lies 0.26 ± 0.05 V from that of the stack with no layer, for an unknown cause. So the zero of these shifts is unsure by about that much, and those from the blank were mostly more negative than the measured ones. This layer's mean shift is negative from the blank and positive from the stack with no layer, so the calculation doesn't show which way it moves a threshold.", "threshold_shift_of_all_cells_V": {"mean": -0.229, "standard_error": 0.067, "cells": 128, "mean_from_the_stack_with_no_layer": 0.036}, "r2SCAN": {"vacuum_step_hafnia_less_silica_eV": -2.544, "slab_gap_eV": 3.854, "highest_filled_state_shares": {"O": 0.95, "Si": 0.03, "Hf": 0.01, "Y": 0.01, "Ga": 0.0}, "lowest_empty_state_shares": {"O": 0.42, "Si": 0.0, "Hf": 0.55, "Y": 0.03, "Ga": 0.0}, "threshold_shift_V": 0.884, "largest_force_left_eV_per_angstrom": 0.113, "dopants": {"Ga": {"effective_coordination_number": 3.77, "oxygen_bond_angstrom": 1.827, "share_of_its_oxygens_on_Si": 0.62, "share_of_its_oxygens_on_Hf": 0.38}, "Y": {"effective_coordination_number": 5.63, "oxygen_bond_angstrom": 2.3, "share_of_its_oxygens_on_Si": 0.37, "share_of_its_oxygens_on_Hf": 0.74}}, "Si_O_Si_bridges": 40, "oxygens_on_one_Si": 16, "O_O_bonds": 0}, "structure_from_the_learned_potentials": {"cell_angstrom": [10.5, 10.5, 29.0], "elements": "O O O O O O Si O O O O Si O Si O O O O O O Si Si O O O Si O O Si Si O O Si O O O Si Si O O O Si O Si O Si O O O O O Si Si Si O O Si Si O Si O Si O Si O O O Si O O O Si O Hf Hf O O Hf O Hf Hf O O Hf O O Hf O O O O O Hf Hf Hf O O O O O O Hf O Hf O O O Hf O Hf O Hf Hf Hf O O Hf O O O O O O Hf O O O O O O O O Hf O O O Hf Hf O O Hf Hf O O O O O O Y Y O O O Y Y O O Ga Ga O O Y O Y", "tags": "01110010100100101010101110010100001011001011010001100111001001001101110112221122112222222111111122212222122211122111112121111222112112212122211111111111111111111111", "positions_angstrom": [[5.513, 0.102, 5.463], [9.453, 0.65, 9.701], [10.067, 6.389, 12.162], [6.099, 6.886, 10.263], [1.048, 9.253, 6.226], [4.401, 6.578, 8.351], [4.376, 3.38, 9.59], [0.268, 1.223, 5.422], [6.015, 9.495, 13.103], [9.171, 1.807, 7.408], [7.974, 6.078, 5.293], [4.478, 1.857, 13.608], [6.774, 4.021, 6.272], [9.333, 6.546, 8.035], [7.725, 0.237, 14.653], [2.059, 8.61, 8.54], [8.5, 8.816, 10.72], [5.366, 3.629, 8.353], [9.394, 6.421, 9.595], [2.837, 3.448, 8.913], [5.082, 7.69, 9.286], [8.251, 4.642, 6.072], [5.058, 4.428, 10.692], [3.979, 3.39, 13.787], [7.478, 5.733, 11.943], [6.03, 10.327, 8.477], [4.247, 4.987, 6.309], [6.731, 0.148, 9.891], [10.263, 1.562, 8.56], [2.439, 8.797, 10.1], [8.074, 7.434, 7.48], [4.642, 2.486, 6.054], [9.298, 1.867, 5.788], [9.106, 3.44, 5.35], [7.978, 8.904, 16.598], [2.879, 0.58, 5.962], [6.89, 0.32, 13.139], [1.075, 6.263, 11.479], [4.71, 0.629, 7.936], [7.489, 8.835, 5.367], [3.464, 1.045, 12.638], [4.408, 0.924, 6.346], [1.512, 7.746, 10.923], [2.983, 1.282, 11.122], [7.22, 0.104, 7.423], [5.906, 5.669, 11.352], [5.75, 8.758, 8.24], [9.016, 5.047, 7.461], [2.831, 7.26, 6.406], [1.855, 2.473, 11.098], [2.378, 10.37, 10.554], [1.318, 0.357, 6.342], [1.547, 7.996, 7.132], [1.518, 3.551, 9.903], [2.042, 5.753, 12.638], [1.23, 5.072, 10.353], [7.268, 7.373, 6.047], [4.265, 6.544, 6.729], [10.016, 9.576, 15.046], [5.257, 3.793, 6.741], [1.049, 0.831, 7.879], [1.089, 6.257, 16.123], [5.643, 7.14, 6.087], [7.098, 10.354, 5.811], [4.283, 1.931, 10.341], [8.079, 0.523, 12.044], [0.276, 7.023, 7.415], [8.458, 9.25, 15.049], [5.059, 6.033, 12.677], [0.214, 2.981, 9.16], [8.124, 0.929, 5.15], [8.248, 10.387, 10.544], [9.16, 4.658, 20.232], [0.464, 1.936, 23.42], [0.465, 7.191, 23.418], [5.717, 3.09, 23.841], [6.545, 0.56, 17.605], [2.984, 3.093, 18.918], [9.219, 8.341, 23.843], [9.216, 9.776, 22.314], [0.477, 8.478, 19.668], [4.699, 1.964, 19.126], [2.21, 8.339, 23.844], [7.464, 7.193, 23.423], [7.464, 0.687, 21.833], [3.964, 0.687, 21.831], [2.215, 4.526, 22.321], [5.715, 8.341, 23.85], [9.215, 5.899, 23.791], [5.345, 8.443, 16.177], [1.956, 7.488, 16.652], [4.709, 5.7, 15.45], [3.48, 5.357, 13.894], [5.843, 4.873, 16.765], [6.066, 9.018, 17.937], [9.594, 9.964, 20.143], [7.468, 3.413, 22.027], [3.965, 5.938, 21.836], [0.468, 5.93, 21.838], [6.151, 2.949, 16.469], [0.466, 3.404, 22.029], [3.964, 7.189, 23.422], [5.712, 0.649, 23.788], [2.214, 9.774, 22.313], [9.704, 6.948, 19.181], [0.465, 8.654, 22.02], [2.218, 5.897, 23.792], [5.716, 4.53, 22.317], [0.462, 5.405, 17.404], [3.753, 10.494, 19.642], [3.54, 7.648, 14.225], [5.714, 9.778, 22.319], [9.219, 4.528, 22.32], [7.536, 5.914, 19.775], [7.504, 5.065, 17.984], [0.796, 3.241, 18.641], [0.046, 1.088, 19.01], [5.741, 10.048, 20.067], [2.213, 3.086, 23.849], [7.216, 7.6, 18.756], [3.965, 3.412, 22.032], [4.53, 1.009, 15.001], [10.454, 1.337, 16.873], [3.853, 6.236, 19.661], [5.731, 5.14, 20.23], [9.214, 0.646, 23.787], [3.966, 8.661, 22.034], [0.464, 0.68, 21.835], [4.557, 7.886, 18.949], [1.825, 6.861, 19.529], [7.464, 5.94, 21.839], [0.558, 9.703, 18.086], [3.326, 8.668, 15.836], [9.215, 3.089, 23.846], [5.713, 5.899, 23.791], [4.059, 10.17, 17.69], [7.465, 1.943, 23.416], [0.47, 5.227, 19.47], [7.464, 8.661, 22.032], [2.214, 0.644, 23.785], [3.964, 1.939, 23.417], [4.731, 1.46, 16.843], [2.166, 1.324, 19.473], [8.104, 7.983, 14.112], [10.2, 6.652, 15.392], [7.293, 5.854, 15.518], [6.042, 1.725, 13.121], [2.356, 4.551, 20.212], [5.856, 7.577, 14.14], [8.886, 5.587, 13.997], [9.371, 3.553, 15.341], [1.879, 5.093, 15.312], [8.724, 1.866, 18.716], [0.846, 3.33, 16.355], [8.231, 1.92, 16.347], [4.159, 4.885, 18.172], [2.215, 9.41, 20.271], [8.644, 7.058, 11.071], [0.642, 10.188, 16.268], [2.252, 10.26, 15.56], [4.012, 8.399, 10.261], [8.643, 6.841, 17.042], [3.023, 2.62, 16.981], [6.888, 1.429, 19.713]]}, "structure_after_r2SCAN": {"cell_angstrom": [10.5, 10.5, 29.0], "elements": "O O O O O O Si O O O O Si O Si O O O O O O Si Si O O O Si O O Si Si O O Si O O O Si Si O O O Si O Si O Si O O O O O Si Si Si O O Si Si O Si O Si O Si O O O Si O O O Si O Hf Hf O O Hf O Hf Hf O O Hf O O Hf O O O O O Hf Hf Hf O O O O O O Hf O Hf O O O Hf O Hf O Hf Hf Hf O O Hf O O O O O O Hf O O O O O O O O Hf O O O Hf Hf O O Hf Hf O O O O O O Y Y O O O Y Y O O Ga Ga O O Y O Y", "tags": "01110010100100101010101110010100001011001011010001100111001001001101110112221122112222222111111122212222122211122111112121111222112112212122211111111111111111111111", "positions_angstrom": [[5.513, 0.102, 5.463], [9.465, 0.644, 9.688], [10.071, 6.43, 12.144], [6.15, 6.907, 10.216], [1.048, 9.253, 6.226], [4.401, 6.578, 8.351], [4.381, 3.411, 9.594], [0.268, 1.223, 5.422], [6.004, 9.754, 13.09], [9.171, 1.807, 7.408], [7.974, 6.078, 5.293], [4.526, 2.064, 13.544], [6.774, 4.021, 6.272], [9.333, 6.546, 8.035], [7.768, 0.541, 14.59], [2.059, 8.61, 8.54], [8.483, 8.871, 10.807], [5.366, 3.629, 8.353], [9.393, 6.455, 9.599], [2.837, 3.448, 8.913], [5.087, 7.693, 9.27], [8.251, 4.642, 6.072], [5.06, 4.48, 10.699], [4.009, 3.591, 13.709], [7.474, 5.798, 11.971], [6.03, 10.327, 8.477], [4.247, 4.987, 6.309], [6.727, 0.156, 9.89], [10.263, 1.562, 8.56], [2.456, 8.814, 10.093], [8.074, 7.434, 7.48], [4.642, 2.486, 6.054], [9.298, 1.867, 5.788], [9.106, 3.44, 5.35], [8.064, 9.266, 16.561], [2.879, 0.58, 5.962], [6.915, 0.554, 13.087], [1.079, 6.298, 11.47], [4.71, 0.629, 7.936], [7.489, 8.835, 5.367], [3.494, 1.175, 12.666], [4.408, 0.924, 6.346], [1.515, 7.775, 10.918], [3.004, 1.311, 11.135], [7.22, 0.104, 7.423], [5.919, 5.73, 11.334], [5.75, 8.758, 8.24], [9.016, 5.047, 7.461], [2.831, 7.26, 6.406], [1.851, 2.476, 11.098], [2.429, 10.381, 10.585], [1.318, 0.357, 6.342], [1.547, 7.996, 7.132], [1.52, 3.553, 9.902], [2.036, 5.835, 12.658], [1.239, 5.072, 10.382], [7.268, 7.373, 6.047], [4.265, 6.544, 6.729], [10.078, 9.906, 15.032], [5.257, 3.793, 6.741], [1.049, 0.831, 7.879], [1.143, 6.561, 16.047], [5.643, 7.14, 6.087], [7.098, 10.354, 5.811], [4.299, 1.966, 10.352], [8.105, 0.675, 11.99], [0.276, 7.023, 7.415], [8.519, 9.572, 14.993], [5.057, 6.231, 12.605], [0.212, 2.984, 9.166], [8.124, 0.929, 5.15], [8.246, 10.431, 10.538], [9.31, 5.042, 20.202], [0.615, 2.362, 23.385], [0.616, 7.617, 23.383], [5.868, 3.516, 23.806], [6.674, 0.896, 17.565], [3.118, 3.45, 18.872], [9.369, 8.767, 23.808], [9.366, 10.202, 22.279], [0.633, 8.822, 19.637], [4.826, 2.31, 19.081], [2.36, 8.765, 23.809], [7.615, 7.619, 23.388], [7.615, 1.113, 21.798], [4.115, 1.113, 21.796], [2.366, 4.951, 22.286], [5.866, 8.766, 23.816], [9.366, 6.325, 23.757], [5.446, 8.683, 16.118], [1.966, 7.826, 16.574], [4.839, 5.896, 15.37], [3.551, 5.562, 13.857], [5.984, 5.183, 16.732], [6.192, 9.348, 17.833], [9.758, 10.353, 20.113], [7.619, 3.839, 21.992], [4.115, 6.364, 21.801], [0.618, 6.356, 21.804], [6.3, 3.261, 16.464], [0.617, 3.83, 21.994], [4.115, 7.615, 23.388], [5.862, 1.075, 23.753], [2.364, 10.2, 22.278], [9.823, 7.32, 19.152], [0.615, 9.08, 21.985], [2.368, 6.323, 23.758], [5.867, 4.956, 22.282], [0.485, 5.762, 17.35], [3.898, 10.842, 19.592], [3.608, 7.856, 14.201], [5.865, 10.204, 22.284], [9.369, 4.954, 22.285], [7.696, 6.311, 19.725], [7.641, 5.433, 17.957], [0.945, 3.607, 18.594], [0.192, 1.413, 18.969], [5.876, 10.419, 20.053], [2.363, 3.512, 23.814], [7.35, 7.966, 18.687], [4.116, 3.838, 21.997], [4.666, 1.302, 14.978], [10.601, 1.644, 16.837], [4.003, 6.58, 19.616], [5.879, 5.537, 20.203], [9.364, 1.072, 23.752], [4.116, 9.087, 21.999], [0.615, 1.106, 21.8], [4.685, 8.221, 18.884], [1.963, 7.214, 19.459], [7.614, 6.365, 21.804], [0.698, 10.031, 18.053], [3.422, 8.922, 15.773], [9.366, 3.514, 23.811], [5.864, 6.324, 23.756], [4.207, 10.504, 17.648], [7.616, 2.369, 23.381], [0.601, 5.59, 19.407], [7.615, 9.087, 21.997], [2.364, 1.07, 23.75], [4.114, 2.365, 23.382], [4.848, 1.8, 16.8], [2.3, 1.664, 19.405], [8.139, 8.298, 14.107], [10.27, 6.879, 15.258], [7.411, 6.121, 15.483], [6.077, 1.965, 13.01], [2.496, 4.918, 20.174], [5.939, 7.81, 14.047], [8.954, 5.633, 13.981], [9.47, 3.807, 15.3], [2.004, 5.384, 15.342], [8.865, 2.196, 18.65], [0.955, 3.639, 16.323], [8.35, 2.162, 16.335], [4.305, 5.212, 18.148], [2.36, 9.775, 20.246], [8.642, 7.107, 11.06], [0.765, 10.485, 16.214], [2.377, 10.533, 15.504], [4.02, 8.386, 10.26], [8.763, 7.176, 16.947], [3.153, 2.958, 16.938], [7.022, 1.785, 19.649]]}, "run_times": ["melt and quench of 2 cells with the learned potential PET-MAD, 64 runs (164 atoms): 2,831 to 5,038 s each on 4 vCPUs (AMD EPYC, Intel Xeon).", "r²SCAN relaxation, 128 runs (164 atoms): 103 to 878 s each on 16 vCPUs (AMD EPYC, Intel Xeon).", "HSE06 single point, 4 runs (164 atoms): 434 to 702 s each on 16 vCPUs (AMD EPYC, Intel Xeon)."]}